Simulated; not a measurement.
{"formula": "AcPdIrO6", "space_group": "P-31c", "property": "relaxed structure and formation energy", "method": {"name": "r²SCAN", "program": "Our DFT code, and our DFT code for spin–orbit coupling, in r²SCAN's locally collinear form", "known_error": "On oxides and halides in our tests, it missed measured formation enthalpies by 0.07 eV per atom and volumes by 1% on average."}, "notes": ["A learned potential took the relaxation's first steps, and DFT finished it. No distortion of lower symmetry was looked for, except any that an order of spins or orbitals brings, so the crystal may be unstable against one.", "The values with spin–orbit coupling rest on a further run, with no atom moved and the spins started along c. All the others leave it out. In our tests on six compounds, our DFT code and VASP differed by 0.01 eV per atom on average in the coupling's effect on the formation energy.", "The hull is built from a list of measured and predicted phases of these elements, in the same method. Most of those were relaxed by a learned potential and then loosely by DFT, which in a few left the potential's cell as it was.", "In our tests the cohesive energies of 22 transition metals missed by 0.4 eV per atom on average, and a compound carries its elements' errors in proportion.", "The formation energy is relative to fcc Pd (ferromagnetic in r²SCAN, unlike the real metal; the moments lower that metal by about 10 meV per Pd atom), fcc Ac, fcc Ir and O₂ molecules.", "Our list of phases has no other structure of this formula, so none was compared.", "Actinium has no stable isotope, so this crystal is radioactive.", "Its two gaps alone don't show whether spin–orbit coupling has inverted the bands.", "With spin–orbit coupling a gap in r²SCAN is usually too narrow, unless the bands are inverted, so it needn't be nearer the real one than the gap without.", "The magnetic orders were compared without spin–orbit coupling, which is strong on Ir, and can change which is lowest.", "r²SCAN can choose the wrong magnetic order, or give one to a crystal that really has none."], "caution": "Some of these results are doubtful; see the notes after them.", "values": {"formation_energy_eV_per_atom": -1.554, "energy_above_hull_meV_per_atom": 28, "cohesive_energy_eV_per_atom": 5.09, "band_gap_eV": 0.47, "gap_is_direct": false, "least_direct_gap_eV": 0.56, "density_g_per_cm3": 8.11, "volume_Å3_per_atom": 14.15, "magnetic_order": "antiferromagnetic", "kind_of_order_is_decided_in_this_method": true, "net_moment_μB_per_formula_unit": 0.0, "formation_energy_with_spin_orbit_eV_per_atom": -1.565, "band_gap_with_spin_orbit_eV": 0.21, "dimensions_of_bonding": 3, "is_polar": false, "nearest_neighbours_Å": {"Ir–O": 1.96, "Pd–O": 2.0, "Ac–O": 2.52}, "neighbours": {"Pd": "6 O at 2.00 Å [PdO₆ octahedron, angles 79 to 95°]", "Ac": "6 O at 2.52 Å [AcO₆ octahedron, angles 85 to 95°]", "Ir": "6 O at 1.96 Å [IrO₆ octahedron, angles 81 to 95°]", "O": "1 Ir at 1.96 Å, 1 Pd at 2.00 Å (Ir–O–Pd 100°) and 1 Ac at 2.52 Å"}, "shortest_distances_of_other_pairs_Å": {"Pd–Ir": 3.03}, "lowest_mixture_of_other_formulas": [{"formula": "Ac4Pd6O19", "space_group": "I23", "share_of_atoms": 0.537, "formation_energy_eV_per_atom": -1.685, "structure_is_from": "Alexandria"}, {"formula": "IrO2", "space_group": "P4_2/mnm", "share_of_atoms": 0.278, "formation_energy_eV_per_atom": -0.949, "structure_is_from": "the Materials Project"}, {"formula": "Ac2IrO6", "space_group": "P2_1/c", "share_of_atoms": 0.167, "formation_energy_eV_per_atom": -2.481, "structure_is_from": "Alexandria"}, {"formula": "O2", "space_group": "C2/m", "share_of_atoms": 0.018, "formation_energy_eV_per_atom": -0.028, "structure_is_from": "the Materials Project"}], "energy_above_that_mixture_meV_per_atom": 28}, "structure": {"cell": {"a": 5.253, "c": 10.66}, "sites": [["Pd", "2c", "1/3", "2/3", 0.25], ["Ac", "2b", 0, 0, 0], ["Ir", "2d", "2/3", "1/3", 0.25], ["O", "12i", 0.0059, 0.3761, 0.6479]], "relaxed_in": "r²SCAN", "before_relaxation": {"source": "a calculated one from the Alexandria database", "space_group": "P-31c", "cell": {"a": 5.33, "c": 10.647}, "sites": [["Pd", "2c", "1/3", "2/3", 0.25], ["Ac", "2b", 0, 0, 0], ["Ir", "2d", "2/3", "1/3", 0.25], ["O", "12i", 0.0086, 0.3748, 0.647]]}}, "notes_on_the_results": {"notes": ["Through its 6 O, Pd shares edges with 3 Ir, and corners with 6 Ac. Through its 6 O, Ac shares corners with 6 Pd and 6 Ir. Through its 6 O, Ir shares edges with 3 Pd, and corners with 6 Ac.", "The band gap is indirect, from L to A. The least direct gap lies at L.", "Without a U, the gap in r²SCAN of a compound with moments on an open d shell can be several times too narrow.", "The two runs' gaps are 0.21 eV with the coupling and 0.48 eV without it. The gap with the coupling is given as it stands, so its difference from the ground state's own gap includes the change of PAW data. The run with the coupling was started afresh, and also from larger moments. They ended up to 9.2 meV per atom apart, and the lowest is given, though there may be lower states.", "With spin–orbit coupling, Ir's spin density can point many ways within each atom, and r²SCAN has no unique form for that. The run with it takes the locally collinear form, which follows the spin's direction at each point. The gap and Ir's spin can depend strongly on that choice, and on the code. The projected form, which is our DFT code's default and takes only the spin along one axis, tends to give narrower gaps, and the multicollinear form wider ones. None is known to be the most accurate. We haven't tested this form's energies or densities of states against another code."]}, "run_times": {"relaxation_and_ground_state": ["The learned potential PET-MAD, first guess at the structure, which DFT may not use (18 atoms): 11 s on 4 vCPUs (AMD EPYC).", "Our DFT code, r²SCAN single point, 7 runs (18 atoms): from 16 s (75 k-points, light settings) to 53 s (48 k-points, spin-polarised) on 4 vCPUs (Intel Xeon), summing to 4.5 min.", "Our DFT code, r²SCAN single point, 7 runs (spin-polarised): from 26 s (36 atoms, 54 k-points, light settings) to 54 s (36 atoms, 48 k-points, light settings) on 16 vCPUs (Intel Xeon), summing to 4.1 min.", "Our DFT code, r²SCAN relaxation (18 atoms, 75 k-points, spin-polarised, 6 steps): 68 s on 16 vCPUs (Intel Xeon).", "Our DFT code, r²SCAN single point with band energies, 3 runs (18 atoms, 196 k-points, spin-polarised): from 58 s (bands at 28 k-points) to 99 s (bands at 70 k-points) on 16 vCPUs (Intel Xeon), summing to 3.8 min.", "Our DFT code, r²SCAN single point with band energies (18 atoms, 75 k-points, bands at 10 k-points, spin-polarised): 17 s on 16 vCPUs (Intel Xeon).", "Our DFT code, r²SCAN+SOC single point with band energies, 2 runs (18 atoms, 75 k-points, bands at 10 k-points, with a search for the band edges over many further k-points): 66 s to 2.1 min each on 16 vCPUs (Intel Xeon).", "Together these used 3.7 vCPU-hours."]}}